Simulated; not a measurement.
{"formula": "OsSe2", "space_group": "Pa-3", "property": "relaxed structure and ground state", "method": {"name": "LDA", "program": "dft", "in_general": "The crystal is relaxed with density functional theory in a plane-wave PAW code, using LDA, the local density approximation, with spin. DFT starts from a learned potential's guess (PET-MAD or PET-OMat) where that lies near the starting structure, and from the starting structure too where the guess goes far. A few collinear magnetic orders are tried wherever a moment survives, and the relaxation keeps the starting symmetry unless such an order lowers it. All this is at 0 K, for perfectly ordered crystals, without zero-point energy, spin–orbit coupling, a Hubbard U or long-range dispersion forces.", "caveats": ["Its PAW files were made for PBE, and in tests two programs' LDA formation energies typically differed by 0.01 eV per atom, and by 0.02 in oxides."]}, "values": {"volume_Å3_per_atom": 17.15, "density_g_per_cm3": 11.24, "formation_energy_eV_per_atom": -0.269, "band_gap_eV": 0.0, "magnetic_order": "none"}, "structure": {"cell": {"a": 5.904}, "sites": [["Os", "4a", 0, 0, 0], ["Se", "8c", 0.3774, 0.3774, 0.3774]], "relaxed_in": "LDA", "starting_structure": "a measured one from the Crystallography Open Database", "before_relaxation": {"space_group": "Pa-3", "cell": {"a": 5.946}, "sites": [["Os", "4a", 0, 0, 0], ["Se", "8c", 0.382, 0.382, 0.382]]}}, "measured": ["Measured at an unlisted temperature: a = 5.946 Å (Stassen and Heyding, Canadian Journal of Chemistry, 1968; COD 9012407). The relaxed volume is 2.1% smaller. In the measured cell, the relaxed fractional coordinates put every atom within 0.05 Å of its measured place. One Se atom's nearest Se in the measured crystal lies at 2.43 Å, and in the relaxed one those two lie 2.51 Å apart. Either the calculation or the measurement may be at fault, since published coordinates are often much less sure than the cell."], "notes_on_the_results": {"notes": ["Relaxed OsSe₂: space group Pa-3, 12 atoms in the primitive cell, 17.15 Å³ per atom, 11.24 g/cm³", "Neighbours: Os has 6 Se at 2.45 Å [OsSe₆ octahedron, angles 85 to 95°]. Se has 3 Os at 2.45 Å and 1 Se at 2.51 Å.", "Formation energy: −0.269 eV per atom, from hcp Os (space group P6_3/mmc) and trigonal Se (space group P3_121).", "Magnetism: no moments. No lower state came from starting with parallel spins.", "Band gap (LDA): none, as the valence and conduction bands overlap, by at least 0.30 eV. The density of states at the Fermi level, averaged over about 0.1 eV, is 0.06 per eV per atom."]}, "run_times": {"this_calculation": ["LDA single point, 5 runs (12 atoms): from 6 s (54 k-points, spin-polarised) to 11 s (250 k-points, spin-polarised, light settings) on 4 vCPUs (AMD EPYC), summing to 40 s.", "LDA relaxation (12 atoms, 250 k-points, 5 steps): 14 s on 4 vCPUs (AMD EPYC).", "LDA single point with band energies, 2 runs (12 atoms, 250 k-points): 7 s (bands at 9 k-points) and 10 s (bands at 69 k-points) on 4 vCPUs (AMD EPYC).", "LDA single point with band energies (12 atoms, 250 k-points, bands at 196 k-points): 8 s on 16 vCPUs (AMD EPYC).", "Together these used 6.9 vCPU-minutes."]}}